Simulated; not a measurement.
{"formula": "K2HfSe3", "space_group": "C2/m", "property": "band gap", "method": {"name": "HSE06, without phonons or spin–orbit coupling, but for the values that name the coupling", "program": "dft", "known_error": "In our tests on 150 semiconductors to which it gave 1 to 4 eV, HSE06 missed the measured gap by 0.3 eV on average, and was up to about 1 eV too narrow in ionic ones."}, "notes": ["The change that spin–orbit coupling makes to the gap is from HSE06 made self-consistent with it.", "In our tests on 16 gaps under 4 eV, HSE06 with the coupling was 0.2 eV narrower than measured on average, and it can be 1 eV narrower in an ionic crystal.", "Coordinates of k are in the reciprocal axes of the conventional cell."], "values": {"band_gap_eV": 2.83, "gap_type": "indirect", "valence_top_at": "Γ", "conduction_bottom_at": "zone-boundary point k = (0, 1, 0)", "least_direct_gap_eV": 3.02, "least_direct_gap_at": "zone-boundary point k = (0, 1, 0)", "band_gap_with_spin_orbit_eV": 2.69, "least_direct_gap_with_spin_orbit_eV": 2.95}, "structure": {"cell": {"a": 7.161, "b": 12.413, "c": 7.892, "beta": 107.98}, "sites": [["K", "2a", 0, 0, 0], ["K", "2d", 0, 0.5, 0.5], ["K", "4g", 0, 0.3489, 0], ["Hf", "4h", 0, 0.1687, 0.5], ["Se", "4i", 0.1889, 0, 0.699], ["Se", "8j", 0.2402, 0.1901, 0.2952]], "relaxed_in": "r²SCAN+rVV10", "starting_structure": "a calculated one, made by putting other elements into a structure from the Materials Project or the Crystallography Open Database and relaxing it with the learned potential PET-OMat"}, "ground_state": {"method": "r²SCAN+rVV10", "program": "dft", "energy_above_hull_meV_per_atom": 0, "band_gap_eV": 2.32, "band_gap_with_spin_orbit_eV": 2.2, "magnetic_order": "none"}, "run_times": {"this_property": ["HSE06 single point with band energies (12 atoms, 30 k-points, bands at 7 k-points): 35 s on 16 vCPUs (AMD EPYC).", "HSE06 single point with band energies (12 atoms, 18 k-points, bands at 2 k-points): 21 s on 16 vCPUs (Intel Xeon).", "HSE06+SOC single point with band energies (12 atoms, 18 k-points, bands at 2 k-points): 2.3 min on 32 vCPUs (Intel Xeon).", "Together these used 89 vCPU-minutes."]}}